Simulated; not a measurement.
{"formula": "SnSbS2Br", "space_group": "P2_1/m", "property": "electric field gradients and quadrupole couplings", "method": {"name": "r²SCAN+rVV10", "program": "dft", "known_error": "In our tests on 74 crystals, 83 quadrupole couplings of various elements lay typically 10% from the measured ones, and within 25% four times in five, though small ones can be far off."}, "notes": ["The gradients are for atoms at rest. Vzz is the tensor's principal value of largest size. A coupling is the size of eQVzz/h, for the isotope's tabulated quadrupole moment Q (Stone, IAEA, INDC(NDS)-0833, 2021). A site's number counts its element's sites in the structure's order.", "Spin–orbit coupling is left out, which can move the gradients at and beside Sn and Sb. In our tests it moved some heavy elements' by next to nothing, and Bi's in Bi₂Se₃ by over half.", "The remaining notes are on the crystal's structure and ground state.", "The gap in r²SCAN+rVV10 is typically 20 to 30% too narrow, by our tests."], "caution": "Some of these results are doubtful; see the notes after them.", "structure": {"cell": {"a": 7.915, "b": 3.899, "c": 10.1, "beta": 104.58}, "sites": [["Sn", "2e", 0.2187, 0.25, 0.0127], ["Sb", "2e", 0.7168, 0.25, 0.5401], ["S", "2e", 0.4357, 0.25, 0.3534], ["S", "2e", 0.8945, 0.25, 0.8593], ["Br", "2e", 0.1867, 0.25, 0.6443]], "relaxed_in": "r²SCAN+rVV10", "starting_structure": "a calculated one from the Alexandria database"}, "values": {"sites": {"Sn": {"Vzz_1e21_V_per_m2": -18.7, "asymmetry": 0.56}, "Sb": {"Vzz_1e21_V_per_m2": -15.3, "asymmetry": 0.29, "isotope": "121Sb", "quadrupole_coupling_size_MHz": 201, "highest_NQR_line_MHz": 59.2}, "S1": {"Vzz_1e21_V_per_m2": 4.43, "asymmetry": 0.9, "isotope": "33S", "quadrupole_coupling_size_MHz": 7.43, "highest_NQR_line_MHz": 4.19}, "S2": {"Vzz_1e21_V_per_m2": -2.67, "asymmetry": 0.28, "isotope": "33S", "quadrupole_coupling_size_MHz": 4.48, "highest_NQR_line_MHz": 2.27}, "Br": {"Vzz_1e21_V_per_m2": -18.7, "asymmetry": 0.61, "Vzz_axis": "at 90° to its shortest bond (to Sb)", "isotope": "79Br", "quadrupole_coupling_size_MHz": 139, "highest_NQR_line_MHz": 73.9}}}, "ground_state": {"method": "r²SCAN+rVV10", "program": "dft", "energy_above_hull_meV_per_atom": 77, "magnetic_order": "none"}, "notes_on_the_results": {"notes": ["By Löwdin's projections, Br's p orbital along the axis of Vzz holds 1.92 electrons, and the two across it 1.74 each on average. These counts move charge from anions to cations, so they compare only between sites with like neighbours, and to about 0.03 electron. In our tests an imbalance of under 0.2 electron followed the gradient poorly.", "Where the asymmetry is near 1, Vzz's sign and axis say little."]}, "run_times": {"this_property": ["r²SCAN+rVV10 single point with electric field gradients (10 atoms, 120 k-points): 27 s on 4 vCPUs (Intel Xeon).", "r²SCAN+rVV10 single point (10 atoms, 120 k-points): 33 s on 4 vCPUs (Intel Xeon).", "Together these used 4.0 vCPU-minutes."]}}